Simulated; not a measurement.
{"material": "Zr₅Ge₃ on 6H-SiC(0001)", "family": "contacts to silicon carbide", "design": {"semiconductor": "6H-SiC", "face": "(0001)", "contact": "Zr5Ge3"}, "name": "Zr₅Ge₃ on 6H-SiC(0001)", "semiconductor": "6H-SiC", "semiconductor_face": "(0001)", "contact": "Zr5Ge3", "contact_structure": "Mn₅Si₃ type", "contact_space_group": "P6_3/mcm", "spin": "none, so any magnetic order is left out", "terminating_element": null, "segregated_element": null, "method": "Periodic cells of alternating semiconductor and contact, each with two interfaces and its own orientation of the contact, which takes the strain. The learned potential PET-MAD chose each cell's endings and arrangement. Our DFT code then relaxed all but the semiconductor's middle in r²SCAN (PAW, 480 eV). A barrier joins r²SCAN's Fermi level to the bulk's HSE06 band edges through the electrostatic potential in that middle, with spin–orbit coupling in the valence edge. It is the named face's, and the interface energy is the mean of that face's and the opposite one's. The interface energy is against the bulk semiconductor and the strained contact, whose strain energy is the learned potential's, at the chemical potentials given, which are in the middle of any range that is left free, and against the pure element for any added atoms. That with no reservoir has each cell at the potentials that favour it least, of those that the two crystals allow. A relaxation has settled once its forces are under 0.12 eV/Å and the next step promises under 0.03 eV, or once they are under 0.35 eV/Å and two steps have gained under 0.03 eV.", "check_against_measurements": {"summary": "This method failed its comparison with measurements on such contacts. Against 8 published barriers of cleanly laid or reacted contacts on bare 6H-SiC, it was 0.39 eV off (root mean square), and 0.18 eV too high on average. Seven more, on oxygen-covered 3C-SiC, were 0.71 eV too low. Over all 15, the difference between two contacts was 0.51 eV off, which is worse than the 0.41 eV of predicting none, and had the right sign in only 12 of 23 pairs that differ by 0.2 eV or more. Most compounds, and interface energies, are unchecked. The calculated gaps are 0.11 to 0.14 eV under the measured ones in Hara's thesis (Kyoto University). So these values are this method's, and aren't known to be a real contact's.", "properties": {}}, "notes": ["with one cell, the barrier is that of the arrangement found, and another search could give a different one", "on this polar face the barrier is rough, as the potential's slope in the semiconductor's middle is followed in a straight line to the face", "every interface is clean and at 0 K; the search lets the outer 3 to 4 Å of each crystal mix, which for a reactive metal can take up most or all of the contact, as that may be only 11 Å thick", "the search is short and can miss the lowest arrangement, and the barriers have no image lowering or band bending", "the k-mesh is shifted to leave out the zone's centre, so states at a band's very edge aren't sampled; a negative barrier means that the Fermi level lies in the band, and its size is rough", "VASP supplied the band edges' small steps from the k-mesh to the true extrema, and the spin–orbit shift", "the search could add or remove outer atoms, so the element that meets the contact needn't be the one that usually ends this face"], "electron_barrier_eV": 0.75, "hole_barrier_eV": 2.15, "hse06_band_gap_eV": 2.91, "interface_energy_J_per_m2": 1.76, "interface_energy_with_no_reservoir_J_per_m2": 2.1, "values_are": "means over the cells", "cells_without_a_result": 0, "barrier_standard_error_eV": 0.27, "barrier_standard_error_is": "from the 0.27 eV by which such a contact's cells usually scatter", "chemical_potentials_against_the_elements_eV": {"Si": -0.36, "C": -0.36, "Zr": -0.71, "Ge": -1.18}, "cells": [{"contact_face": "(0001)", "contact_strains_percent": [0.7, 0.7], "area_angstrom2": 57.4, "formula": "C63Ge15Si64Zr28", "electron_barrier_eV": 0.75, "hole_barrier_eV": 2.15, "interface_energy_J_per_m2": 1.76, "rough_electron_barrier_at_the_opposite_face_eV": 0.86, "k_mesh": [4, 4, 1], "largest_force_eV_per_angstrom": 0.219, "relaxation_settled": true, "thickest_mixed_layer_angstrom": 0.1, "contact_atoms": 43, "contact_atoms_over_3.6_angstrom_from_the_semiconductors": 28, "structure_from_the_learned_potential": {"lattice_angstrom": [[-1.538, 7.993, 0.0], [-6.153, -5.329, 0.0], [-1.68, -4.387, 38.143]], "species": ["Zr", "Zr", "Zr", "Ge", "Ge", "Ge", "Zr", "Zr", "Ge", "Zr", "Zr", "Zr", "C", "C", "C", "C", "C", "C", "C", "Si", "Si", "Si", "Si", "Si", "Si", "Si", "C", "C", "C", "C", "C", "C", "C", "Si", "Si", "Si", "Si", "Si", "Si", "Si", "C", "C", "C", "C", "C", "C", "C", "Si", "Si", "Si", "Si", "Si", "Si", "Si", "C", "C", "C", "C", "C", "C", "C", "Si", "Si", "Si", "Si", "Si", "Si", "Si", "C", "C", "C", "C", "C", "C", "C", "Si", "Si", "Si", "Si", "Si", "Si", "Si", "C", "C", "C", "C", "C", "C", "C", "Si", "Si", "Si", "Si", "Si", "Si", "Si", "C", "C", "C", "C", "C", "C", "C", "Si", "Si", "Si", "Si", "Si", "Si", "Si", "C", "C", "C", "C", "C", "C", "C", "Si", "Si", "Si", "Si", "Si", "Si", "Si", "C", "C", "C", "C", "C", "C", "C", "Si", "Si", "Si", "Si", "Si", "Si", "Si", "Zr", "Zr", "Zr", "Si", "Ge", "Ge", "Zr", "Zr", "Ge", "Ge", "Ge", "Zr", "Zr", "Zr", "Zr", "Zr", "Ge", "Ge", "Ge", "Zr", "Zr", "Zr", "Zr", "Zr", "Ge", "Ge", "Ge", "Zr", "Zr", "Zr", "Zr", "Zr"], "cartesian_positions_angstrom": [[-2.525, 6.934, -14.731], [-6.004, -3.145, -14.605], [-3.252, 1.536, -14.592], [-1.953, 4.025, -14.55], [-3.829, -1.258, -14.395], [-5.966, 2.481, -14.368], [-5.842, -0.038, -12.613], [-4.66, 4.459, -12.511], [-2.298, 5.694, -12.294], [-5.941, -5.11, -12.082], [-2.912, -0.227, -12.019], [-1.64, 2.852, -12.003], [-4.582, 0.78, -10.457], [-6.09, 3.588, -10.438], [-1.511, 0.91, -10.426], [-6.229, -1.717, -10.406], [-3.075, -1.814, -10.382], [-3.111, 3.557, -10.381], [-1.518, 6.272, -10.38], [-6.045, 1.758, -9.822], [-3.12, 1.76, -9.787], [-4.661, -0.947, -9.768], [-6.117, -3.492, -9.771], [-4.602, 4.44, -9.703], [-1.564, 4.499, -9.704], [-1.525, -0.888, -9.707], [-6.141, 1.774, -7.911], [-3.081, 1.766, -7.89], [-6.148, -3.546, -7.885], [-4.622, -0.902, -7.87], [-1.539, -0.883, -7.848], [-1.553, 4.451, -7.841], [-4.615, 4.441, -7.834], [-7.677, 2.667, -7.251], [-1.544, 2.66, -7.245], [-6.149, 0.001, -7.239], [-3.09, -0.002, -7.238], [-4.613, 2.658, -7.236], [-4.617, -2.664, -7.221], [-3.084, 5.331, -7.205], [-4.619, -2.665, -5.338], [-6.154, 0.003, -5.349], [-3.08, -0.0, -5.348], [-4.616, 2.66, -5.348], [0.005, -0.0, -5.358], [-1.541, 2.662, -5.354], [-3.08, 5.332, -5.33], [-6.155, -3.554, -4.718], [-1.537, 4.44, -4.718], [-4.617, -0.888, -4.716], [-6.153, 1.776, -4.717], [-1.538, -0.884, -4.718], [-3.077, 1.775, -4.718], [-4.618, 4.438, -4.714], [-6.153, -3.553, -2.831], [-1.538, 4.441, -2.831], [-4.615, -0.888, -2.831], [-6.153, 1.776, -2.831], [-1.538, -0.888, -2.831], [-3.077, 1.776, -2.831], [-4.615, 4.441, -2.831], [-1.538, 0.888, -2.204], [-3.077, 3.553, -2.204], [-6.153, -1.776, -2.204], [-1.538, 6.217, -2.204], [-3.077, -1.776, -2.204], [-4.615, 0.888, -2.204], [-6.153, 3.553, -2.204], [-1.538, 0.888, -0.317], [-3.077, 3.553, -0.317], [-6.153, -1.776, -0.317], [-1.538, 6.217, -0.317], [-3.077, -1.776, -0.317], [-4.615, 0.888, -0.317], [-6.153, 3.553, -0.317], [-4.615, -2.664, 0.314], [-6.153, 0.0, 0.314], [-3.077, 0.0, 0.314], [-4.615, 2.664, 0.314], [0.0, 0.0, 0.314], [-1.538, 2.664, 0.314], [-3.077, 5.329, 0.314], [-4.615, -2.664, 2.206], [-6.153, 0.0, 2.206], [-3.077, 0.0, 2.206], [-4.615, 2.664, 2.206], [0.0, 0.0, 2.206], [-1.538, 2.664, 2.206], [-3.077, 5.329, 2.206], [-1.538, 0.888, 2.831], [-3.077, 3.553, 2.831], [-6.153, -1.776, 2.831], [-1.538, 6.217, 2.831], [-3.077, -1.776, 2.831], [-4.615, 0.888, 2.831], [-6.153, 3.553, 2.831], [-1.538, 0.889, 4.721], [-3.08, 3.559, 4.728], [-6.16, -1.774, 4.72], [-1.532, 6.222, 4.721], [-3.08, -1.782, 4.728], [-4.614, 0.882, 4.72], [-6.146, 3.553, 4.728], [-6.149, -3.55, 5.335], [-1.543, 4.452, 5.348], [-4.622, -0.897, 5.347], [-6.142, 1.775, 5.348], [-1.538, -0.893, 5.334], [-3.081, 1.779, 5.334], [-4.615, 4.441, 5.371], [-3.084, 1.78, 7.218], [-6.146, -3.547, 7.219], [-1.537, -0.894, 7.218], [-4.628, -0.907, 7.247], [-6.13, 1.777, 7.249], [-1.549, 4.463, 7.248], [-4.615, 4.442, 7.3], [-1.54, 2.669, 7.812], [-3.081, -0.003, 7.813], [-7.687, 2.666, 7.815], [-6.153, 0.001, 7.874], [-3.08, 5.351, 7.908], [-4.596, 2.658, 7.909], [-4.63, -2.674, 7.911], [-3.081, -0.009, 9.669], [-1.545, 2.665, 9.668], [-6.15, -5.322, 9.674], [-6.153, 0.001, 9.798], [-3.082, 5.36, 9.867], [-4.586, 2.653, 9.867], [-4.637, -2.681, 9.868], [-2.988, 1.712, 10.371], [-1.539, -0.782, 10.373], [-6.244, -3.596, 10.369], [-1.532, 4.41, 10.371], [-6.183, 1.788, 10.378], [-4.592, -0.864, 10.39], [-4.611, 4.441, 10.483], [-4.906, -2.85, 12.553], [-4.248, 2.499, 12.562], [-3.092, 5.72, 12.571], [-3.712, -0.467, 12.649], [-1.541, 3.52, 12.668], [-6.934, 2.299, 12.675], [-1.528, 0.898, 13.298], [-6.08, 0.013, 13.827], [-3.925, 1.335, 15.204], [-6.052, -2.532, 15.223], [-2.189, 6.569, 15.221], [-3.451, -1.519, 15.266], [-6.096, 3.1, 15.294], [-2.626, 3.817, 15.302], [-1.49, 0.906, 16.558], [-6.109, 0.017, 16.661], [-3.621, -0.436, 18.024], [-6.956, 2.399, 18.034], [-1.593, 3.421, 18.037], [-3.0, 5.821, 18.055], [-4.181, 2.425, 18.043], [-4.993, -2.852, 18.06], [-1.488, 0.906, 19.436], [-6.111, 0.017, 19.456], [-6.016, -2.493, 20.854], [-3.976, 1.364, 20.806], [-2.187, 6.53, 20.849], [-2.58, 3.782, 20.827], [-3.426, -1.498, 20.842], [-6.168, 3.096, 20.834], [-1.486, 0.931, 22.296], [-6.127, 0.036, 22.343]]}, "structure_relaxed_in_r2scan": {"lattice_angstrom": [[-1.538, 7.993, 0.0], [-6.153, -5.329, 0.0], [-1.674, -4.451, 38.236]], "species": ["Zr", "Zr", "Zr", "Ge", "Ge", "Ge", "Zr", "Zr", "Ge", "Zr", "Zr", "Zr", "C", "C", "C", "C", "C", "C", "C", "Si", "Si", "Si", "Si", "Si", "Si", "Si", "C", "C", "C", "C", "C", "C", "C", "Si", "Si", "Si", "Si", "Si", "Si", "Si", "C", "C", "C", "C", "C", "C", "C", "Si", "Si", "Si", "Si", "Si", "Si", "Si", "C", "C", "C", "C", "C", "C", "C", "Si", "Si", "Si", "Si", "Si", "Si", "Si", "C", "C", "C", "C", "C", "C", "C", "Si", "Si", "Si", "Si", "Si", "Si", "Si", "C", "C", "C", "C", "C", "C", "C", "Si", "Si", "Si", "Si", "Si", "Si", "Si", "C", "C", "C", "C", "C", "C", "C", "Si", "Si", "Si", "Si", "Si", "Si", "Si", "C", "C", "C", "C", "C", "C", "C", "Si", "Si", "Si", "Si", "Si", "Si", "Si", "C", "C", "C", "C", "C", "C", "C", "Si", "Si", "Si", "Si", "Si", "Si", "Si", "Zr", "Zr", "Zr", "Si", "Ge", "Ge", "Zr", "Zr", "Ge", "Ge", "Ge", "Zr", "Zr", "Zr", "Zr", "Zr", "Ge", "Ge", "Ge", "Zr", "Zr", "Zr", "Zr", "Zr", "Ge", "Ge", "Ge", "Zr", "Zr", "Zr", "Zr", "Zr"], "cartesian_positions_angstrom": [[-2.569, 6.955, -14.717], [-5.993, -3.063, -14.656], [-3.261, 1.602, -14.617], [-1.96, 4.056, -14.586], [-3.856, -1.162, -14.467], [-6.021, 2.551, -14.435], [-5.801, 0.229, -12.593], [-4.56, 4.168, -12.492], [-2.298, 5.677, -12.309], [-5.935, -5.084, -12.095], [-2.913, -0.249, -12.016], [-1.583, 2.856, -12.061], [-4.587, 0.804, -10.456], [-6.085, 3.582, -10.431], [-1.524, 0.914, -10.444], [-6.213, -1.722, -10.394], [-3.074, -1.8, -10.38], [-3.097, 3.559, -10.378], [-1.528, 6.254, -10.365], [-6.057, 1.766, -9.821], [-3.119, 1.778, -9.795], [-4.661, -0.93, -9.768], [-6.108, -3.482, -9.784], [-4.592, 4.449, -9.715], [-1.55, 4.482, -9.716], [-1.514, -0.884, -9.722], [-6.138, 1.77, -7.902], [-3.076, 1.762, -7.888], [-6.148, -3.553, -7.887], [-4.62, -0.903, -7.863], [-1.54, -0.88, -7.853], [-1.55, 4.449, -7.841], [-4.612, 4.44, -7.841], [-7.676, 2.664, -7.256], [-1.541, 2.658, -7.25], [-6.149, -0.001, -7.24], [-3.088, -0.003, -7.239], [-4.61, 2.657, -7.242], [-4.615, -2.666, -7.228], [-3.081, 5.331, -7.216], [-4.618, -2.667, -5.338], [-6.152, 0.002, -5.344], [-3.078, -0.002, -5.344], [-4.613, 2.661, -5.346], [0.006, -0.001, -5.356], [-1.539, 2.661, -5.351], [-3.079, 5.332, -5.332], [-6.154, -3.555, -4.72], [-1.538, 4.44, -4.72], [-4.616, -0.889, -4.718], [-6.152, 1.776, -4.72], [-1.536, -0.886, -4.719], [-3.076, 1.773, -4.72], [-4.617, 4.439, -4.717], [-6.153, -3.553, -2.831], [-1.538, 4.441, -2.831], [-4.615, -0.888, -2.831], [-6.153, 1.776, -2.831], [-1.538, -0.888, -2.831], [-3.077, 1.776, -2.831], [-4.615, 4.441, -2.831], [-1.538, 0.888, -2.204], [-3.077, 3.553, -2.204], [-6.153, -1.776, -2.204], [-1.538, 6.217, -2.204], [-3.077, -1.776, -2.204], [-4.615, 0.888, -2.204], [-6.153, 3.553, -2.204], [-1.538, 0.888, -0.317], [-3.077, 3.553, -0.317], [-6.153, -1.776, -0.317], [-1.538, 6.217, -0.317], [-3.077, -1.776, -0.317], [-4.615, 0.888, -0.317], [-6.153, 3.553, -0.317], [-4.615, -2.664, 0.314], [-6.153, 0.0, 0.314], [-3.077, 0.0, 0.314], [-4.615, 2.664, 0.314], [0.0, 0.0, 0.314], [-1.538, 2.664, 0.314], [-3.077, 5.329, 0.314], [-4.615, -2.664, 2.206], [-6.153, 0.0, 2.206], [-3.077, 0.0, 2.206], [-4.615, 2.664, 2.206], [0.0, 0.0, 2.206], [-1.538, 2.664, 2.206], [-3.077, 5.329, 2.206], [-1.538, 0.888, 2.831], [-3.077, 3.553, 2.831], [-6.153, -1.776, 2.831], [-1.538, 6.217, 2.831], [-3.077, -1.776, 2.831], [-4.615, 0.888, 2.831], [-6.153, 3.553, 2.831], [-1.536, 0.887, 4.717], [-3.077, 3.557, 4.723], [-6.156, -1.776, 4.716], [-1.532, 6.218, 4.716], [-3.079, -1.782, 4.723], [-4.613, 0.881, 4.717], [-6.146, 3.548, 4.722], [-6.145, -3.552, 5.336], [-1.537, 4.447, 5.348], [-4.62, -0.896, 5.349], [-6.143, 1.771, 5.35], [-1.536, -0.895, 5.335], [-3.08, 1.778, 5.336], [-4.614, 4.438, 5.364], [-3.08, 1.776, 7.214], [-6.14, -3.553, 7.214], [-1.534, -0.9, 7.211], [-4.619, -0.9, 7.246], [-6.137, 1.769, 7.247], [-1.536, 4.448, 7.242], [-4.613, 4.436, 7.282], [-1.532, 2.655, 7.824], [-3.069, -0.003, 7.827], [-7.692, 2.662, 7.828], [-6.148, -0.004, 7.89], [-3.07, 5.334, 7.889], [-4.602, 2.653, 7.902], [-4.62, -2.671, 7.902], [-3.06, 0.0, 9.683], [-1.528, 2.647, 9.677], [-6.16, -5.328, 9.685], [-6.147, -0.004, 9.821], [-3.059, 5.333, 9.817], [-4.6, 2.645, 9.845], [-4.62, -2.665, 9.842], [-2.991, 1.732, 10.396], [-1.54, -0.827, 10.391], [-6.211, -3.597, 10.392], [-1.528, 4.377, 10.385], [-6.204, 1.795, 10.393], [-4.558, -0.85, 10.413], [-4.599, 4.443, 10.484], [-4.913, -2.871, 12.608], [-4.228, 2.493, 12.617], [-3.122, 5.772, 12.675], [-3.739, -0.43, 12.693], [-1.548, 3.518, 12.699], [-6.974, 2.326, 12.708], [-1.55, 0.931, 13.552], [-6.11, 0.039, 13.902], [-3.951, 1.382, 15.312], [-6.083, -2.502, 15.317], [-2.221, 6.585, 15.339], [-3.49, -1.47, 15.306], [-6.13, 3.116, 15.313], [-2.674, 3.862, 15.305], [-1.525, 0.926, 16.646], [-6.132, 0.057, 16.713], [-3.649, -0.405, 18.097], [-6.989, 2.43, 18.101], [-1.595, 3.441, 18.102], [-3.034, 5.838, 18.128], [-4.204, 2.452, 18.116], [-4.975, -2.839, 18.135], [-1.524, 0.923, 19.504], [-6.129, 0.051, 19.507], [-6.049, -2.477, 20.894], [-3.992, 1.384, 20.862], [-2.211, 6.544, 20.879], [-2.64, 3.806, 20.923], [-3.456, -1.47, 20.879], [-6.185, 3.109, 20.927], [-1.511, 0.952, 22.36], [-6.131, 0.03, 22.388]]}}], "notes_on_the_results": {"notes": ["the search could add or remove atoms at the chemical potentials given, as if from a reservoir, and the interface energy includes what that gained; had the two crystals been their only source, with pure elements left over, the same cells would give 2.10 J/m², or less if those elements reacted in turn"]}, "run_times": ["structure search with the learned potential PET-MAD (170 atoms): 535 s on 16 vCPUs (Intel Xeon).", "r²SCAN relaxation in our DFT code (170 atoms): 329 s on 16 vCPUs (Intel Xeon).", "r²SCAN single point in our DFT code (170 atoms): 788 s on 16 vCPUs (Intel Xeon)."]}